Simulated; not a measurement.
{"formula": "Ba2GaTaO6", "space_group": "R-3m", "property": "refractive index and optical absorption", "method": {"name": "r²SCAN by independent particles, moved to HSE06's gap, without excitons, local fields, phonons or spin–orbit coupling", "program": "dft", "known_error": "In our tests on 54 crystals with direct gaps over 1.2 eV, it missed the refractive index measured below the gap by 3% on average, while Abbe numbers were about a quarter too high, and absorption near the edge was often only half the measured."}, "notes": ["The onsets share the error of HSE06's gap. In our tests on 35 oxides of early transition metals to which it gave over 4 eV, HSE06's gap was always wider than the measured one, mostly an edge of absorption, by 1.0 eV on average.", "The remaining notes are on the crystal's structure and ground state.", "In a wide-gap oxide of Ti, V, Nb, Ta, Mo or W, the gap in r²SCAN is typically 0 to 15% below the measured edge of absorption, by our tests."], "structure": {"cell": {"a": 5.798, "c": 28.479}, "sites": [["Ba", "6c", 0, 0, 0.1285], ["Ba", "6c", 0, 0, 0.2822], ["Ga", "6c", 0, 0, 0.4051], ["Ta", "3a", 0, 0, 0], ["Ta", "3b", 0, 0, 0.5], ["O", "18h", 0.1543, 0.8457, 0.4566], ["O", "18h", 0.1636, 0.8364, 0.0398]], "relaxed_in": "r²SCAN", "starting_structure": "a calculated one from the Alexandria database"}, "values": {"refractive_index_at_long_wavelengths": 2.02, "electronic_permittivity": 4.07, "refractive_index_at_589_nm": 2.05, "refractive_index_at_589_nm_by_polarisation": {"across c": 2.05, "along c": 2.07}, "birefringence_at_long_wavelengths": 0.024, "birefringence_at_589_nm": 0.026, "abbe_number": 39, "onset_of_direct_absorption_at_1_per_μm_eV": 5.66, "onset_above_band_gap_eV": 0.33, "onset_of_direct_absorption_at_10_per_μm_eV": 6.03, "direct_absorption_at_589_nm_per_μm": 0, "efficiency_of_an_ideal_solar_cell_0.5_μm_thick_by_direct_absorption_percent": 0.0}, "ground_state": {"method": "r²SCAN", "program": "dft", "energy_above_hull_meV_per_atom": 42, "magnetic_order": "none"}, "notes_on_the_results": {"notes": ["Every transition is moved up by 1.07 eV, which makes the least direct gap 5.33 eV, as in HSE06. That is also its band gap.", "The transition across r²SCAN's least direct gap, at Γ, is forbidden or nearly so: its Kane energy 2|p|²/m is under 0.01 eV. The first transition at that point whose mean Kane energy is 1 eV or more lies 0.87 eV higher.", "Direct absorption that is under 1 per μm, but can still matter in a thick piece, begins at the least direct gap of 5.33 eV.", "Some polarisation reaches 1 per μm at 5.64 eV, and at 5.75 eV all of them do, a spread of 0.11 eV. By axis, it is first reached at 5.64 eV across c and 5.75 eV along c.", "Up to 12 eV, the mean ε₂, smoothed by 0.1 eV, has peaks of 6.6 at 6.8 eV and 5.0 at 10.4 eV.", "The remaining notes are on the crystal's structure and ground state.", "The crystal lies 42 meV per atom above another structure of this formula, one from Alexandria in space group Fm-3m."]}, "run_times": {"this_property": ["HSE06 single point with band energies (20 atoms, 25 k-points, bands at 3 k-points): 20 s on 16 vCPUs (AMD EPYC).", "r²SCAN single point with independent-particle optics (20 atoms, 64 k-points, 172 bands, k·p interpolation between the k-points): 57 s on 4 vCPUs (AMD EPYC).", "r²SCAN single point with independent-particle optics (20 atoms, 64 k-points, 1 k-point for the optics, 65 empty bands): 17 s on 4 vCPUs (AMD EPYC).", "Together these used 10 vCPU-minutes."]}}